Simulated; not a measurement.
{"conductor": "CuAl2 (θ phase)", "space_group": "I4/mcm (140)", "shape": "a free-standing wire along [110]", "atoms_in_the_bare_cut's_repeat": "Al68Cu34", "nominal_diameter_nm_at_r²SCAN's_lattice": 1.48, "series": ["The wires of CuAl2 (θ phase) along [110]"], "about": "The ballistic conductance counts the channels that are open along the current, with the atoms at rest. It's the most that this perfect periodic structure could pass, with ideal contacts, and isn't a resistivity: a real line conducts far less once it's longer than a mean free path, and roughness can scatter its surface's states most.", "method": "Plane-wave PAW DFT in VASP, in r²SCAN, PBEsol and RPBE, at 450 eV, with the datasets Al and Cu, about 11 Å of vacuum and no dipole correction. The structure is r²SCAN's, and in PBEsol and RPBE it's scaled evenly to that method's own bulk volume, without being relaxed again. The self-consistent run, which gives the work function, has a Gaussian smearing of 0.06 eV, and k-points that span 60 Å or more. In its fixed potential we took the bands and their slopes at 24 k-points in r²SCAN, on a mesh that is 3 times as fine near the Fermi level. Our own script then continued each level linearly across its cell of that mesh, found the chemical potential at 300 K, and averaged the number of open channels over the electrons' energies. The bulk's values are calculated likewise, along the same direction. The nominal diameter and cross-section are those of a cylinder that holds the conductor's atoms at the bulk's mean volume for an atom. The excess energy is at 0 K, over as much of the bulk crystal as its atoms make. 1 fΩ m² is 10⁻¹⁵ Ω m², and one quantum is 77.5 µS.", "structure_found_by": "Of the round cuts of about this diameter through the crystal, we took the one that breaks the fewest bonds for its girth and keeps near the formula, by a count of bonds and not by DFT. It keeps r²SCAN's bulk lattice along its axis, in the shortest repeat. PBEsol relaxed all its atoms, both as cut and from a shaken start with no symmetry. The shaken one ended no lower, to within 23 meV, so r²SCAN then relaxed the other. Longer repeats and other packings weren't searched, so it needn't be the lowest form, and a real wire might reconstruct or break up. r²SCAN's relaxation has 0.1 eV of smearing, and k-points that span 40 Å or more. With those it also tried a start with parallel moments and one with mixed signs. No moment of 0.1 μB stayed that lowers the cell by 3 meV, so the final runs start with no spin.", "tests": "Our sums gave free electrons' exact conductance within 1% in one, two and three dimensions, but they can miscount at a node or a small gap, usually upwards, unless the mesh there is very fine. Several metals' bulk conductances are within about 1% of those that a second code, our DFT code, gave by another method, and CoSi's and CuAl2's within 3%. A finer mesh moved most tested bulks' by at most about 1%. In six wires, of Cu, Ru, Mo, NiAl, CoSi and NbAs, a cutoff of 600 eV, 5 Å more vacuum or denser k-points in the self-consistent run moved r²SCAN's conductance by at most 1.3%, its excess energy by 0.2% and its work function by 0.09 eV (2%). Two other settings matter more. ", "lab_check": "The conductance hasn't been checked against measurements. The work functions missed our check, on 24 clean faces of ten elements, in films of 1.5 nm or more, against Derry, Kern and Worth's recommended values (as arXiv:1902.07811 quotes them). On average r²SCAN's were 0.28 eV (5.9%) off, PBEsol's 0.20 eV (4.2%) and RPBE's 0.41 eV (8.7%), mostly too low, where our mark was 5%. Their changes between faces were 38 to 43% off, against a mark of 35%, though about 89% had the right sign.", "results": {"r²SCAN": {"ballistic_conductance_along": {"[110]": {"in_quanta_of_2e2_over_h": 11.7, "per_area_of_the_cross_section_per_fOhm_m2": 0.526, "the_bulk's_per_fOhm_m2": 0.875, "over_the_bulk's": 0.601, "quanta_with_the_chemical_potential_shifted_by_eV": {"-0.2": 8.81, "-0.1": 9.53, "+0.1": 10.2, "+0.2": 11.8}, "conductivity_over_the_bulk's_if_all_states_had_one_lifetime": 0.233}}, "density_of_states_at_the_chemical_potential_per_eV_and_atom_of_the_conductor": 0.417, "the_bulk's_density_of_states": 0.309, "work_function_eV": 4.3, "excess_energy_eV_per_atom": 0.343, "excess_energy_per_nominal_surface_J_m2": 1.42}, "PBEsol": {"lengths_scaled_by": 1.0025, "ballistic_conductance_along": {"[110]": {"in_quanta_of_2e2_over_h": 11.6, "per_area_of_the_cross_section_per_fOhm_m2": 0.516, "the_bulk's_per_fOhm_m2": 0.897, "over_the_bulk's": 0.575, "quanta_with_the_chemical_potential_shifted_by_eV": {"-0.2": 8.84, "-0.1": 10.9, "+0.1": 11.3, "+0.2": 11.9}, "conductivity_over_the_bulk's_if_all_states_had_one_lifetime": 0.209}}, "density_of_states_at_the_chemical_potential_per_eV_and_atom_of_the_conductor": 0.434, "the_bulk's_density_of_states": 0.327, "work_function_eV": 4.29, "excess_energy_eV_per_atom": 0.362, "excess_energy_per_nominal_surface_J_m2": 1.49}, "RPBE": {"lengths_scaled_by": 1.0202, "ballistic_conductance_along": {"[110]": {"in_quanta_of_2e2_over_h": 11.4, "per_area_of_the_cross_section_per_fOhm_m2": 0.491, "the_bulk's_per_fOhm_m2": 0.882, "over_the_bulk's": 0.557, "quanta_with_the_chemical_potential_shifted_by_eV": {"-0.2": 9.04, "-0.1": 11.1, "+0.1": 11.6, "+0.2": 11.9}, "conductivity_over_the_bulk's_if_all_states_had_one_lifetime": 0.199}}, "density_of_states_at_the_chemical_potential_per_eV_and_atom_of_the_conductor": 0.461, "the_bulk's_density_of_states": 0.335, "work_function_eV": 4.15, "excess_energy_eV_per_atom": 0.285, "excess_energy_per_nominal_surface_J_m2": 1.13}}, "agreement_on_the_conductance_per_area": {"[110]": {"range_across_methods_as_percent_of_their_mean": 7, "it_is": "below the bulk's in every method"}}, "inside_the_wire": {"about": "In r²SCAN. The shares of the conductance along [110] weigh each state by its projections on the atoms' spheres, which favour d orbitals.", "a_bond_joins_atoms_of_the_ideal_cut_within_A": 3.06, "percent_of_the_bulk's_bonds_lost": 16, "mean_change_in_a_bond's_length_percent": -0.7, "widest_distance_across_between_nuclei_A": 14.2, "percent_of_atoms_that_lost_a_bond": 55, "percent_of_the_conductance_on_those": 55}, "structure_in_r²SCAN": {"repeat_A": [[8.4783, 0.0, 0.0]], "currents'_directions": {"[110]": [1.0, 0.0, 0.0]}, "atoms_A": [["Cu", 0.0, 6.351, 11.283], ["Cu", 4.239, 6.35, 11.283], ["Al", 6.359, 5.168, 10.488], ["Al", 2.12, 7.533, 10.489], ["Al", 2.12, 5.132, 12.036], ["Al", 6.359, 7.568, 12.036], ["Al", 3.452, 5.172, 9.19], ["Al", 0.787, 5.172, 9.19], ["Cu", 4.242, 4.005, 11.27], ["Cu", -0.003, 4.005, 11.27], ["Al", 7.691, 7.528, 9.191], ["Al", 5.026, 7.528, 9.191], ["Cu", 4.237, 8.696, 11.271], ["Cu", 0.003, 8.696, 11.271], ["Al", 5.025, 5.133, 13.364], ["Al", 7.693, 5.133, 13.364], ["Al", 0.786, 7.567, 13.365], ["Al", 3.454, 7.567, 13.365], ["Al", 6.359, 5.2, 7.757], ["Al", 2.12, 7.5, 7.757], ["Al", 2.12, 2.803, 10.375], ["Al", 6.359, 2.797, 12.127], ["Al", 6.359, 9.897, 10.377], ["Al", 7.698, 2.828, 9.196], ["Al", 5.02, 2.828, 9.196], ["Cu", 4.239, 6.349, 7.092], ["Cu", 0.0, 6.349, 7.092], ["Al", 2.12, 5.129, 14.74], ["Al", 2.12, 9.903, 12.128], ["Al", 6.359, 7.571, 14.74], ["Al", 3.459, 9.872, 9.197], ["Al", 0.781, 9.872, 9.197], ["Al", 0.769, 2.854, 13.356], ["Al", 3.47, 2.854, 13.356], ["Cu", 0.001, 3.984, 7.152], ["Cu", 4.238, 3.984, 7.151], ["Al", 5.008, 9.845, 13.357], ["Al", 7.71, 9.845, 13.357], ["Cu", 4.239, 6.35, 15.324], ["Cu", 0.0, 6.35, 15.324], ["Cu", 0.005, 1.641, 11.264], ["Cu", 4.234, 1.641, 11.264], ["Al", 2.12, 2.567, 7.619], ["Cu", -0.001, 8.716, 7.153], ["Cu", 4.24, 8.716, 7.153], ["Al", 2.12, 5.191, 6.127], ["Al", 6.359, 7.509, 6.127], ["Al", 6.359, 10.132, 7.621], ["Cu", -0.005, 11.06, 11.266], ["Cu", 4.244, 11.06, 11.266], ["Cu", -0.031, 3.912, 15.556], ["Cu", 4.27, 3.912, 15.556], ["Al", 6.359, 2.619, 14.858], ["Cu", 0.031, 8.788, 15.557], ["Cu", 4.208, 8.788, 15.557], ["Al", 2.12, 10.081, 14.86], ["Al", 6.359, 5.159, 16.145], ["Al", 2.12, 7.541, 16.145], ["Al", 6.359, 2.862, 6.212], ["Al", 6.359, 0.397, 10.641], ["Al", 2.12, 0.292, 11.718], ["Al", 2.12, 9.837, 6.213], ["Cu", 4.336, 1.575, 7.01], ["Cu", -0.097, 1.575, 7.01], ["Al", 3.55, 0.45, 9.092], ["Al", 0.689, 0.45, 9.092], ["Al", 7.706, 5.189, 4.952], ["Al", 5.012, 5.189, 4.952], ["Al", 3.466, 7.511, 4.953], ["Al", 0.773, 7.511, 4.953], ["Al", 2.12, 12.302, 10.641], ["Al", 6.359, 12.41, 11.718], ["Al", 4.952, 0.401, 13.374], ["Al", 7.765, 0.401, 13.374], ["Cu", 4.143, 11.125, 7.012], ["Cu", 0.096, 11.125, 7.012], ["Al", 2.12, 2.838, 16.205], ["Al", 7.789, 12.249, 9.093], ["Al", 4.929, 12.249, 9.093], ["Cu", 4.127, 1.524, 15.37], ["Cu", 0.112, 1.524, 15.37], ["Al", 6.359, 9.862, 16.205], ["Al", 6.359, 0.655, 7.993], ["Al", 0.714, 12.3, 13.375], ["Al", 3.526, 12.3, 13.375], ["Cu", 4.352, 11.177, 15.372], ["Cu", -0.112, 11.177, 15.372], ["Al", 0.813, 5.291, 17.476], ["Al", 3.426, 5.291, 17.476], ["Al", 5.052, 7.408, 17.477], ["Al", 7.665, 7.408, 17.477], ["Al", 3.426, 2.933, 5.036], ["Al", 0.813, 2.934, 5.036], ["Al", 2.12, 12.044, 7.993], ["Al", 2.12, 0.582, 14.408], ["Cu", 4.275, -0.754, 11.22], ["Cu", -0.036, -0.754, 11.22], ["Al", 7.665, 9.766, 5.037], ["Al", 5.052, 9.766, 5.037], ["Al", 6.359, 12.119, 14.408], ["Cu", 4.202, 13.455, 11.22], ["Cu", 0.037, 13.455, 11.22]]}, "run_times": ["r²SCAN relaxation of a bulk crystal, in VASP, 2 runs (6 atoms): 89 to 274 s each on 16 vCPUs (AMD EPYC).", "r²SCAN bands of a bulk crystal, in VASP (6 atoms): 454 s on 32 vCPUs (AMD EPYC).", "PBEsol relaxation of a bulk crystal, in VASP, 2 runs (6 atoms): 40 to 126 s each on 16 vCPUs (AMD EPYC).", "PBEsol bands of a bulk crystal, in VASP (6 atoms): 163 s on 32 vCPUs (AMD EPYC).", "RPBE relaxation of a bulk crystal, in VASP, 2 runs (6 atoms): 39 to 134 s each on 16 vCPUs (AMD EPYC).", "RPBE bands of a bulk crystal, in VASP (6 atoms): 176 s on 32 vCPUs (Intel Xeon).", "PBEsol relaxation of a wire, in VASP, 2 runs (102 atoms): 5,258 to 7,804 s each on 32 vCPUs (AMD EPYC).", "r²SCAN relaxation of a wire, in VASP (102 atoms): 11,266 s on 32 vCPUs (Intel Xeon).", "r²SCAN single point of a wire, in VASP, 2 runs (102 atoms): 6,386 to 9,656 s each on 32 vCPUs (AMD EPYC).", "r²SCAN bands of a wire, in VASP (102 atoms): 19,636 s on 32 vCPUs (AMD EPYC).", "r²SCAN single point of a bulk crystal, in VASP (6 atoms): 346 s on 16 vCPUs (AMD EPYC).", "PBEsol bands of a wire, in VASP (102 atoms): 11,125 s on 32 vCPUs (AMD EPYC).", "PBEsol single point of a bulk crystal, in VASP (6 atoms): 216 s on 16 vCPUs (AMD EPYC).", "RPBE bands of a wire, in VASP (102 atoms): 16,949 s on 32 vCPUs (AMD EPYC).", "RPBE single point of a bulk crystal, in VASP (6 atoms): 80 s on 16 vCPUs (AMD EPYC)."]}